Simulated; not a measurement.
{"what": "Modifying a surface, as before an etch: added S, on bare Al(100)", "coverage": "1 S atom in the cell, which is 0.8 per nm², or 1/16 for each (1×1) cell of the unreconstructed face", "series": "The coverage changes, through 1, 4, 8, 12, 16 and 24 in the cell.", "method": "Plane-wave PAW DFT in our DFT code, with a smooth cutoff centred on 570 eV, a Γ-centred 3×3 mesh, a dipole correction, and Gaussian smearing of 0.2 eV, extrapolated to zero. Slabs and gases were relaxed in r²SCAN+rVV10. RPBE and rev-vdW-DF2 are single points on the r²SCAN+rVV10 structures and lattice, and of those only rev-vdW-DF2 has dispersion. The cell keeps the untreated lattice, so a modified layer can be strained. Energies have no zero-point, thermal or spin–orbit terms, and none is a barrier. Each slab's energy had a search for lower electronic states, spin-polarised ones included. Each gas is the lowest of a few shapes, in each functional's own lowest spin, which needn't be the measured ground state.", "starting_surface": "Al₈₀, over 127.3 Å². The slab was cut from the bulk crystal, with 5 atomic layers. The lowest 2 are held at the bulk's places.", "search": "Basin hopping with short anneals, on the learned potentials PET-MAD-XS and PET-MAD-S (1.6), which have no spin, tried 5,488 structures, with the added atoms on the surface, in its bonds and beneath it. The lowest structures with other added elements were also tried here, first on a learned potential. The surface's own atoms could move, but none was added or lost. A structure didn't count if a molecule had come off, if two like added atoms had bonded, if one lay among the held atoms, or if it stood over 6 Å above the starting top. DFT calculated 6 of them and relaxed 5, with PET-MAD-S choosing the optimiser's steps. DFT ranked them without spin, apart from the few that had a search for lower states. The lowest in this cell needn't be the real surface's form, nor one that it can reach.", "known_errors": "This kind's check against measurements passed for structures, and missed for energies and levels. In r²SCAN+rVV10, 25 bond lengths of adatoms on metals, Si and Ge were off by a mean 1.3% (0.03 Å), and the commonest site was right in all 30 layers, though for I on Ni(100) the lowest structure was a rebuilt one, and not the measured overlayer. It overbound H, O, Cl and I on metals by a mean 12% of the bond to the free atom (0.41 eV in 14 cases, against a mark of 8%), and by 28% in the four with a halogen. On those 14, rev-vdW-DF2 erred by 12% and RPBE by 5%. They take the lowest calculated coverage, which can be below the measured one. In r²SCAN+rVV10, eight changes of a work function, ionisation energy or electron affinity were off by a mean 38% (0.51 eV, against a mark of 25%), and 11 of 12 measured signs were right. The largest error was 87% (2.6 eV), for O on diamond, where the search found a rebuilt layer that the real surface needn't have. Against nine measured enthalpies of reactions among main-group gases, the bare electronic energies were off by a mean 2% (0.16 eV) in r²SCAN+rVV10, 8% in RPBE, 5% in rev-vdW-DF2 and 2% in HSE06. Against four of tungsten's fluorides, which also lack spin–orbit coupling, r²SCAN+rVV10 overbound by a mean 7% (0.9 eV). Removal energies haven't been checked against measurements, and aren't etch rates. They can jump by several eV between coverages, with how well the hole heals. Of about 1,600 whose remaining atoms another calculation also reached, a fifth were over 10% lower with the rest in its lowest known form. RPBE's removal energies can be far below the others'. In one test each on Si, TiN and HfO₂, relaxing the slabs in RPBE at its own volume raised them by 1, 5 and 19% (up to 0.65 eV), which closed under a fifth of that difference. A second search, twice as hard and from another seed, ended over 0.05 eV a cell above or below the first in 3 of 78 plain overlayers, and in 33 of 76 rebuilt layers. Those 33 differed by a median 3% of the mean reaction energy (0.04 eV), and four by over 10%. On the same structures and one k-point, VASP differed from our DFT code by a mean 0.7% in both 173 reaction energies (0.01 eV) and 100 removal energies (0.03 eV).", "lowest_structure_in_r²SCAN+rVV10": "The added atoms lie on the surface, and break none of its back bonds.", "reaction_energies_eV (negative is downhill)": [{"reaction": "1/2 S₂(g) → S(surface)", "mean_from_the_starting_surface": {"r²SCAN+rVV10": -2.42, "RPBE": -2.06, "rev-vdW-DF2": -2.47}, "methods_on_its_sign": "they agree"}, {"reaction": "S(g) → S(surface)", "mean_from_the_starting_surface": {"r²SCAN+rVV10": -4.85, "RPBE": -4.4, "rev-vdW-DF2": -4.94}, "methods_on_its_sign": "they agree"}, {"reaction": "H₂S(g) → S(surface) + H₂(g)", "mean_from_the_starting_surface": {"r²SCAN+rVV10": -1.6, "RPBE": -1.3, "rev-vdW-DF2": -1.71}, "methods_on_its_sign": "they agree"}], "taking_off_an_atom": {"about": "The energy to take one atom of the surface into the gas, alone or with ligands from within 5 Å. PET-MAD-S ranked up to 12 unlike atoms that have enough within that reach, mostly with only their own and the nearest others, and DFT relaxed what the easiest of those left behind. That had no further search, so each value is an upper bound on its reaction's energy in this cell. A lone atom was taken from a modified site. Bonds and moves are net changes, since a like atom can drop into the hole. Only these products were tried.", "from_this_surface": [{"leaves_as": "Al(g)", "its_unpaired_electrons_in_r²SCAN+rVV10": 1, "energy_eV": {"r²SCAN+rVV10": 3.71, "RPBE": 3.15, "rev-vdW-DF2": 3.38}, "methods_on_the_sign": "they agree", "bonds_cut": {"Al–Al": 5, "Al–S": 1}, "net_bonds_gained_by_the_rest": {"Al–S": 1}, "atoms_tried": 2, "largest_move_of_the_rest_Å": 1.24}], "from_the_starting_surface": [{"leaves_as": "Al(g)", "its_unpaired_electrons_in_r²SCAN+rVV10": 1, "energy_eV": {"r²SCAN+rVV10": 4.15, "RPBE": 3.53, "rev-vdW-DF2": 3.69}, "methods_on_the_sign": "they agree", "bonds_cut": {"Al–Al": 8}, "atoms_tried": 1, "largest_move_of_the_rest_Å": 0.09}]}, "the_modified_layer": {"about": "All in r²SCAN+rVV10, as means over each group. For the surface's own atoms, two numbers are the values before and after the modification. Bonds are judged by distance. A back bond joins two of the starting surface's atoms, other than H and terminal groups, and counts as broken once it's 25% longer or another atom has gone into it. ICOHP (more negative for a stronger covalent bond, and not a bond energy) and the bond order ICOBI come from our DFT code's own, still provisional projection, and compare only between bonds of the same elements. Bader's charges are left out where their basins are in doubt. Löwdin's depend on the projection, and show only trends.", "added_atoms": [{"atoms": "1 S, bonded to 3 Al", "height_over_those_Å": 1.39, "Bader_charge_e": -1.6, "Löwdin_charge_e": -0.24, "S–Al": {"length_Å": 2.367, "range_Å": [2.27, 2.42], "ICOHP_eV": -4.44, "ICOBI": 0.65}}], "lowest_and_highest_added_atom_over_the_starting_top_Å": [1.49, 1.49], "mean_distance_to_the_nearest_like_added_atom_Å": {"S": 11.28}, "the_surface's_atoms": [{"atoms": "3 Al, bonded to 1 S of the added atoms", "rise_Å": 0.11, "Bader_charge_e": [0.0, 0.53], "change_of_Löwdin_charge_e": 0.15, "back_bonds_an_atom": {"before": 8.0, "kept": 8.0}, "kept_back_bonds": {"to": "Al", "length_Å": [2.839, 2.944], "ICOHP_eV": [-2.06, -1.69], "ICOBI": [0.32, 0.257]}}], "broken_back_bonds_in_the_cell": 0}, "levels_eV": {"work_function_before_and_after": {"r²SCAN+rVV10": [4.42, 4.46], "RPBE": [4.24, 4.29], "rev-vdW-DF2": [4.44, 4.5]}, "its_change": {"r²SCAN+rVV10": 0.04, "RPBE": 0.05, "rev-vdW-DF2": 0.06}}, "other_structures": {"others_that_r²SCAN+rVV10_relaxed_to_within_0.01_to_0.2_eV_a_cell": 3, "some_with_other_sites_or_bonds (which needn't be the next lowest)": [{"r²SCAN+rVV10_energy_above_this_one_eV_a_cell": 0.01, "added_atoms": "1 S bonded to 3 Al. Broken bonds of the surface's own: 8. New ones: 3."}]}, "structure": {"about": "Relaxed in r²SCAN+rVV10, in Cartesian Å, and without its 48 deepest atoms.", "cell": [[11.281, 0.0, 0.0], [0.0, 11.281, 0.0], [0.0, 0.0, 27.0]], "added": ["S 0.59 6.23 11.55"], "others": ["Al 1.90 7.54 10.24", "Al 10.05 6.93 10.12", "Al 1.29 4.42 10.12", "Al 4.50 6.98 10.11", "Al 1.34 10.14 10.11", "Al 7.26 7.06 10.10", "Al 1.42 1.62 10.10", "Al 4.14 4.18 10.07", "Al 9.82 9.78 10.07", "Al 7.00 9.87 10.06", "Al 4.22 1.36 10.06", "Al 7.05 1.41 10.06", "Al 9.88 1.32 10.06", "Al 6.96 4.23 10.06", "Al 4.16 9.80 10.04", "Al 9.72 4.08 9.99", "Al 0.04 8.42 8.09", "Al 2.78 5.68 8.09", "Al 5.65 8.45 8.01", "Al 2.81 0.01 8.01", "Al 8.45 11.26 8.01", "Al 5.62 2.81 8.01", "Al 8.44 5.63 8.01", "Al 11.27 2.80 8.01", "Al 5.62 5.63 8.00", "Al 5.64 0.00 8.00", "Al 11.27 11.27 8.00", "Al 8.45 8.45 7.99", "Al 2.81 2.81 7.99", "Al 8.42 2.78 7.97", "Al 11.26 5.62 7.96", "Al 2.86 8.50 7.91"]}, "run_times": ["r²SCAN+rVV10 relaxation of the starting surface in our DFT code, with other functionals' single points (80 atoms): 483 s on 16 vCPUs (AMD EPYC).", "r²SCAN+rVV10 relaxations of a gas in our DFT code, with other functionals' single points, 5 runs (1 to 3 atoms): 29 to 1,029 s each on 8 vCPUs (AMD EPYC).", "relaxations with the treatment undone, on the learned potential PET-MAD-S (1.6): 27 s on 32 vCPUs (AMD EPYC 9755).", "r²SCAN+rVV10 relaxations of the surfaces that products leave behind, in our DFT code, with other functionals' single points, 2 runs (79 to 80 atoms): 234 to 446 s each on 32 vCPUs (AMD EPYC, Intel Xeon).", "basin hopping on the learned potentials PET-MAD-XS and PET-MAD-S (1.6), 2 runs (81 atoms): 741 to 935 s each on 16 vCPUs (AMD EPYC).", "r²SCAN+rVV10 relaxations of a coverage's candidates in our DFT code, with other functionals' single points (81 atoms): 2,095 s on 32 vCPUs (AMD EPYC 9755).", "relaxations with a learned potential, and not DFT (81 atoms): 1 s on one shared H100."]}